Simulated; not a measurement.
{"step": "Ir(C2H4)2(Cp)* → Ir(C2H4)(Cp)* + C2H4*", "covered_by": "CO*, 14 in the cell, or 7.7 a nm²", "abbreviations": {"Cp": "cyclopentadienyl, C5H5"}, "face": "Ir(211)", "about": "Part of a network of reactions for the thermal atomic layer deposition of Ir on itself. The slab was cut from the crystal at rev-vdW-DF2's lattice (a = 3.859 Å), and is 8.5 Å thick, with its lowest 50% of atoms held. It has (111) terraces three atoms wide, between (100) steps. In rev-vdW-DF2's tests of this slab with Cl, CO and an adatom, a finer k-mesh than the energies' moved an energy of adsorption by up to 0.008 eV (0.4%), a wider cell (where the site was the same) by 0.009 eV (0.5%), and more held layers by 0.02 eV (1.2%), where the percentages are of those energies' mean size.", "method": "Plane-wave PAW DFT in our DFT code. rev-vdW-DF2 made the structures and vibrations, from starts that learned potentials proposed, and r²SCAN+rVV10, optB88-vdW and RPBE are single points on those structures. optB88-vdW is close kin to rev-vdW-DF2, so their agreement shows little. RPBE has no dispersion, so it binds large fragments too weakly, to the slab and to each other. A star marks what is adsorbed. Energies are electronic, with no zero-point energy unless they say so. PET-MAD ran with D3 dispersion. The slab is Ir120, with its lowest 60 atoms held, in a cell of 1.82 nm² by 27.5 Å, with a dipole correction. Its k-mesh is 2×2 shifted for structures and 2×2 shifted for energies, which are extrapolated from a Gaussian smearing of 0.2 eV. Each energy had a search for lower electronic states. rev-vdW-DF2's also tested for a magnet, and the other methods have spin only where it found one. In a bond or a structure the slab's atoms are marked (s) and the layer's (l), and z is from the slab's highest atom under the layer alone. Atoms count as bonded within 1.22 times the sum of their covalent radii plus 0.1 Å, and hollows of different stacking aren't told apart. Wavenumbers are with the slab held still, so by the reduced mass the stretch of a bond to one of its atoms is too low, by up to about half where that atom is much the lighter. The layer is held still too, so the stretch of a heavy atom's bond to one of its light atoms can be several times too low. The layer's copies are spectators, and whatever the equation names is added to them. Every structure has that same count, which stay whole on the slab but are arranged anew, and its energy is taken against the layer alone, as its own search arranged it, which needn't be the lowest way. What is added can squeeze the spectators into the rest of a small cell, which can cost more than on a wide face at this coverage. Only a metal atom that is added, bare or in a complex, may bond to spectators, and not if one of its ligands is their like. Any other bond to one counts as another species, and so as another step. Whether such a layer would form, or last at a process's temperature, isn't tested here. Each reactant and product is at its lowest found, in a cell of its own with the whole layer. But Ir(C2H4)2(Cp)* was sought by landing the free molecule, so a lower form may lie behind a barrier. A path may pass through such a form, and the values still count from the given one.", "the_layer_alone_in_rev-vdW-DF2": {"copies_by_their_bonds": {"C to 1 Ir": 14}}, "search": "The learned potential PET-MAD began 32 scans, tried tops in 80 further arrangements of the spectators, and refined the lowest. DFT tried 3 of its lowest paths, and a lower one may exist. Moves between sites, of the spectators too, are taken to be faster than the step.", "known_errors": ["Against 15 barriers of small molecules on Ru, Rh, Ir and NiAl, derived from measurements (three are those of functionals that match molecular beams, one of them RPBE), the mean absolute error was 0.41 eV (46% of the mean size) in rev-vdW-DF2, 0.50 (55%) in r²SCAN+rVV10, 0.35 (39%) in optB88-vdW and 0.16 (18%) in RPBE. On average rev-vdW-DF2 put the 7 from the gas 0.56 eV (77%) too low, the 5 splittings on the surface 0.29 eV (31%) too low and the 3 recombinations 0.28 eV (22%) too high. In rev-vdW-DF2, 29 differences between them of over 0.2 eV (0.87 on average) were 58% off, and 86% had the right sign. So rev-vdW-DF2 missed our pass mark (0.2 eV and 25%, with differences under 50% off and 85% right in sign). RPBE met it. Trends between faces are barely tested. No measured case had a halogen, a precursor or a large ligand, or was on Mo or a silicide.", "In all 26 whole reactions that were checked against tabulated enthalpies (of metal halides, carbonyls and RuO₄), all four methods put the way from the gaseous precursor to the film too far uphill, by a mean 1.6 to 1.9 eV a molecule (47% to 57% of the mean size). Their spread doesn't show this error, and how it's shared among the steps is unknown.", "That check is of clean faces. Among spectators only two values were checked, water's binding among O on Ru and CO's barrier to burning among O on Rh (with 0.44 of a layer, against the measured 0.5), and the mean absolute error was 0.18 eV (20% of the mean size) in rev-vdW-DF2, 0.33 (37%) in r²SCAN+rVV10, 0.18 (21%) in optB88-vdW and 0.27 (30%) in RPBE. These are too few for a pass.", "A lower arrangement may exist. A fragment that is no step's reactant has seldom had such a start.", "Of 161 random states and tops on covered faces, a search twice as long from another seed found one lower by over 0.1 eV for 29 (18%), by 1.12 eV at most, and only a higher one for 25. It found one for 1 of the 2 that had none.", "In 14 random cases with no spin in the narrower cells, VASP's r²SCAN+rVV10 gave the saddles' heights over their two ends within 0.008 eV of this program's on average (1.0% of their mean size), and 0.04 eV at worst."], "outcome": "The top is a saddle that was converged on DFT's forces, with a negative curvature along its mode. DFT relaxations from its two sides gave the structures before and after it. Those could stop at 0.05 eV/Å, so either may be a shelf and no true minimum.", "top_above_the_reactants_eV": {"covered": {"rev-vdW-DF2": 0.06, "r²SCAN+rVV10": 0.09, "optB88-vdW": 0.02, "RPBE": 0.05, "range": "0.07 eV, of values near zero (0.07 eV without RPBE)"}}, "top_above_the_free_molecule_eV": {"covered": {"rev-vdW-DF2": -1.66, "r²SCAN+rVV10": -2.25, "optB88-vdW": -1.73, "RPBE": 2.01, "range": "4.26 eV, 223% of their mean size (0.59 eV without RPBE)", "signs": "differ, but only by RPBE's"}}, "rates": {"about": "By transition-state theory, at kT/h over the highest in free energy of the top and the two sides, with no tunnelling, diffusion or count of equivalent paths. Where two fragments meet, a constant is per site, and is to be multiplied by both coverages. The adsorbate's atoms vibrate harmonically on a rigid slab, with imaginary modes and those under 50 cm⁻¹ raised to that, which understates the entropy of what is loosely bound. They leave out the layer's own vibrations and the entropy of its arrangements. The products apart have no energy here, so no rise to them is counted.", "°C": [200, 300, 400], "forward": {"rev-vdW-DF2_zero_point_change_to_the_top_eV": 0.02, "rev-vdW-DF2_prefactor_over_the_top_at_300_°C_per_s": "9.8e+12", "log10_rate_constant_per_s": {"rev-vdW-DF2": [12.1, 12.3, 12.4], "r²SCAN+rVV10": [11.8, 12.0, 12.2], "optB88-vdW": [12.6, 12.7, 12.8], "RPBE": [12.2, 12.4, 12.5], "range": [0.8, 0.7, 0.6], "range_without_RPBE": [0.8, 0.7, 0.6]}}, "from_the_gas": {"about": "Of an ideal gas that is trapped at every collision, and then either leaves or takes this step, on 15 sites a nm². It assumes a free way to where the path begins, which may be a ready hole in the layer, so the real chance may be orders of magnitude lower.", "collisions_per_site_and_s_at_10_Pa": [4600.0, 4100.0, 3800.0], "log10_chance_per_collision_if_the_way_in_is_free": {"rev-vdW-DF2": [0.0, 0.0, 0.0], "r²SCAN+rVV10": [0.0, 0.0, 0.0], "optB88-vdW": [0.0, 0.0, 0.0], "RPBE": [-28.5, -24.7, -21.9], "range": [28.5, 24.7, 21.9], "range_without_RPBE": [0.0, 0.0, 0.0]}}}, "in_rev-vdW-DF2": {"apart": {"Ir(C2H4)2(Cp)*": "Ir to 3 Ir; C to 1 Ir (×3); H to 1 Ir"}, "along_the_path": {"before": {"eV_against_the_top_on_the_structures_mesh": -0.03, "parting_Ir1–C11_Å": 2.14, "bonded": "Ir to 3 Ir; C to 1 Ir (×3); H to 1 Ir"}, "top": {"eV_against_the_top_on_the_structures_mesh": 0.0, "parting_Ir1–C11_Å": 2.23, "bonded": "Ir to 3 Ir; C to 1 Ir (×3)"}, "after": {"eV_against_the_top_on_the_structures_mesh": -0.57, "parting_Ir1–C11_Å": 3.32, "bonded": "Ir to 3 Ir; C to 1 Ir (×3)"}}, "at_the_top": {"bonds_to_the_slab_Å": {"Ir1–Ir(s)": [2.58, 2.91, 2.95], "C5–Ir(s)": [2.11], "C8–Ir(s)": [2.11], "C11–Ir(s)": [2.27]}, "own_bonds_Å": {"Ir1–C2": 2.17, "C2–C5": 1.48, "Ir1–C11": 2.23, "C8–C11": 1.51, "Ir1–C14": 2.23, "Ir1–C16": 2.29, "C14–C16": 1.43, "Ir1–C18": 2.35, "C16–C18": 1.44, "Ir1–C20": 2.29, "C18–C20": 1.42, "Ir1–C22": 2.21, "C14–C22": 1.44, "C20–C22": 1.44}, "bader_charge_e": 0.32, "bader_charges_e": {"Ir1": 0.42, "C2": -0.09, "C5": -0.1, "C8": -0.13, "C11": -0.23, "C14": -0.07, "C16": -0.08, "C18": -0.07, "C20": -0.05, "C22": -0.09}, "work_function_eV": {"the_layer_alone": 6.36, "with_it": 5.42}, "wavenumbers_cm-1": "159i 51 73 108 116 124 136 180 201 226 247 270 286 316 322 364 438 460 523 544 553 557 610 698 783 803 811 816 845 866 914 923 932 955 993 994 999 1007 1021 1041 1052 1069 1092 1108 1113 1165 1216 1239 1333 1335 1344 1364 1393 1411 1422 1439 2594 2924 2928 2942 3001 3033 3044 3111 3127 3141 3149 3176 3189", "to_the_nearest_spectators_Å": ["H15–O(l) 2.24", "H9–O(l) 2.37", "H7–C(l) 2.38"]}}, "notes": ["Ir(C2H4)2(Cp)* is bound differently on the clean face (Ir to 5 Ir; C to 1 Ir (×6); H to 1 Ir), so the two faces' values are of unlike states.", "The clean face's top is no saddle.", "The two faces' tops are bound in unlike ways, so their difference includes a change of path.", "In RPBE the reactant lies above the free molecule at this structure, so barriers and rates from that state mean little there."], "doubts": ["The barrier to getting through the layer from the gas has no estimate here, and may be what limits this step.", "Some of these results are doubtful; see the notes after them."], "notes_on_the_results": {"doubts": ["Ir(C2H4)2(Cp)* on the clean face has a ring that lies on the slab, and holds its Ir by only one carbon, so it's well on the way to splitting.", "In rev-vdW-DF2 1 of 5 starts of Ir(C2H4)2(Cp)* on the clean face didn't stay as they were. The lowest of those became Ir(CH2CH)(C2H4)(Cp)* + H*, 0.21 eV above the given state, which may be short-lived.", "On PET-MAD 14 of 112 starts of Ir(C2H4)2(Cp)* on the clean face broke up, so it may split as it lands. Its state is only the lowest that stayed whole."]}, "run_times": ["a search for a fragment's layers with the learned potential PET-MAD (196 atoms): 5,091 s on 16 vCPUs (AMD EPYC).", "anneals by molecular dynamics, and relaxations with a learned potential, and not DFT (148 atoms): 40 s on one shared H100.", "relaxations with a learned potential, and not DFT (148 atoms): 1 s on one shared H100.", "rev-vdW-DF2 relaxation of a slab in our DFT code, 4 runs (148 atoms): 504 to 1,521 s each on 16 vCPUs (AMD EPYC, Intel Xeon).", "rev-vdW-DF2 single point on a slab in our DFT code, with a search for lower electronic states, 4 runs (148 to 171 atoms): 121 to 638 s each on 16 vCPUs (AMD EPYC).", "a search for a fragment's poses with the learned potential PET-MAD (143 atoms): 3,011 s on 16 vCPUs (Intel Xeon).", "a search for a step's saddles with the learned potential PET-MAD, 2 runs (143 to 171 atoms): 1,935 to 5,485 s each on 16 vCPUs (Intel Xeon).", "a search for a fragment's poses among spectators with the learned potential PET-MAD (171 atoms): 2,185 s on 16 vCPUs (AMD EPYC).", "rev-vdW-DF2 search for a saddle and its ends in our DFT code, with the learned potential PET-MAD choosing the steps (171 atoms): 8,767 s on 16 vCPUs (Intel Xeon).", "r²SCAN+rVV10 single point on a slab in our DFT code, with a search for lower electronic states, 2 runs (148 to 171 atoms): 468 to 836 s each on 16 vCPUs (Intel Xeon).", "optB88-vdW single point on a slab in our DFT code, with a search for lower electronic states, 2 runs (148 to 171 atoms): 105 to 204 s each on 16 vCPUs (AMD EPYC, Intel Xeon).", "RPBE single point on a slab in our DFT code, with a search for lower electronic states, 2 runs (148 to 171 atoms): 102 to 126 s each on 16 vCPUs (Intel Xeon).", "rev-vdW-DF2 force constants of an adsorbate by finite differences in our DFT code, 4 runs (171 atoms): 2,025 to 3,284 s each on 16 vCPUs (AMD EPYC, Intel Xeon)."]}